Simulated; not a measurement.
{"formula": "La6NiSn2", "space_group": "Fm-3m", "property": "Bader charges", "method": {"name": "r²SCAN, with Bader's analysis of the density", "program": "our DFT code", "known_error": "In our tests on over 100 crystals, our DFT code's and VASP's mean charges of an element differed by 0.01 e in the median, and by about 0.3 e at most, in perchlorates, where our DFT code's match a calculation with all the electrons."}, "notes": ["A Bader charge is not an oxidation state: in a salt it's usually smaller, and in an alloy it also counts how the atoms share the space.", "Our own script averages the atoms' charges, and gives any maximum of the density on a bond between two like atoms of a non-metal or metalloid to those atoms.", "Electrons between the atoms, as in an electride, count as an atom's unless the density has a maximum there.", "The values leave out spin–orbit coupling."], "caution": "The crystal's structure or ground state is in some doubt; see the notes after the results.", "structure": {"cell": {"a": 10.376}, "sites": [["La", "24e", 0.2564, 0, 0], ["Ni", "4a", 0, 0, 0], ["Sn", "8c", 0.25, 0.25, 0.25]], "relaxed_in": "r²SCAN", "starting_structure": "a calculated one from the Alexandria database"}, "values": {"mean_charges_e": {"La": 0.89, "Ni": -1.52, "Sn": -1.91}, "mean_basin_volumes_Å3": {"La": 27.6, "Ni": 20.7, "Sn": 46.4}}, "ground_state": {"method": "r²SCAN", "program": "our DFT code", "energy_above_hull_meV_per_atom": 60, "magnetic_order": "none"}, "notes_on_the_results": {"notes": ["The remaining notes are on the crystal's structure and ground state.", "Another structure of this formula, one from Alexandria in space group P-62m, lies 33 meV per atom below the crystal."]}, "run_times": {"this_property": ["Our DFT code, r²SCAN single point with Bader charges (9 atoms, 7×7×7 k-mesh): 33 s on 4 vCPUs (Intel Xeon)."]}}